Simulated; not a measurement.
{"step": "Ni(Me-amd)* → Ni(CH3NC(CH3)NCH2)* + H*", "abbreviations": {"Me-amd": "N,N'-dimethylacetamidinate, C4H9N2"}, "face": "δ-Ni₂Si(100)", "about": "Part of a network of reactions for the thermal atomic layer deposition of Ni2Si on itself. The slab was cut from the crystal at rev-vdW-DF2's lattice (a = 5.016, b = 3.715, c = 7.040 Å), and is 6.9 Å thick, with its lowest 44% of atoms held and Ni outermost. In rev-vdW-DF2 it had the lowest surface energy, by only 1 to 3%, of 57 endings of 9 low-index faces that aren't polar, each in its smallest cell, at chemical potentials midway between those of the film's equilibria with its two neighbouring solids. In rev-vdW-DF2's tests of this slab with Cl, CO and an adatom, a finer k-mesh than the energies' moved an energy of adsorption by up to 0.007 eV (0.5%), a wider cell (where the site was the same) by 0.009 eV (0.7%), and more held layers by 0.07 eV (5.0%), where the percentages are of those energies' mean size. The film is taken to be this form of the crystal, though it may grow in another, or be amorphous.", "method": "Plane-wave PAW DFT in our DFT code. rev-vdW-DF2 made the structures and vibrations, from starts that learned potentials proposed, and r²SCAN+rVV10, optB88-vdW and RPBE are single points on those structures. optB88-vdW is close kin to rev-vdW-DF2, so their agreement shows little, and RPBE has no dispersion, so it binds large fragments too weakly. A star marks what is adsorbed. Each fragment is alone in its cell on a clean face, where a film that grows is crowded and rough. Energies are electronic, with no zero-point energy unless they say so. The slab is Ni48Si24, with its lowest 32 atoms held, in a cell of 1.05 nm² by 25 Å, with a dipole correction. Its k-mesh is 2×2 shifted for structures and 3×3 for energies, which are extrapolated from a Gaussian smearing of 0.2 eV. Each energy had a search for lower electronic states. rev-vdW-DF2's also tested for a magnet, and the other methods have spin only where it found one. Wavenumbers are with the slab held still, so by the reduced mass the stretch of a bond to one of its atoms is too low, by up to about half where that atom is much the lighter. Reactants and products are each at their lowest found, and apart, from runs that aren't among those timed here. Atoms count as bonded within 1.22 times the sum of their covalent radii plus 0.1 Å, and hollows of different stacking aren't told apart.", "search": "The learned potential PET-MAD began 18 scans and 40 guesses with the bonds half made, and refined the lowest, which it also tried at 24 other places. Another learned potential climbed from 32 copies of the lowest tops. DFT tried 3 of the lowest paths, and a lower one may exist. Moves between sites and conformers are taken to be faster than the step. One calculator jumped between all these structures, which is the likely cause of any warning on its trajectory's energy.", "known_errors": ["Against 15 barriers of small molecules on Ru, Rh, Ir and NiAl, derived from measurements (three are those of functionals that match molecular beams, one of them RPBE), the mean absolute error was 0.41 eV (46% of the mean size) in rev-vdW-DF2, 0.50 (55%) in r²SCAN+rVV10, 0.35 (39%) in optB88-vdW and 0.16 (18%) in RPBE. On average rev-vdW-DF2 put the 7 from the gas 0.56 eV (77%) too low, the 5 splittings on the surface 0.29 eV (31%) too low and the 3 recombinations 0.28 eV (22%) too high. In rev-vdW-DF2, 29 differences between them of over 0.2 eV (0.87 on average) were 58% off, and 86% had the right sign. So rev-vdW-DF2 missed our pass mark (0.2 eV and 25%, with differences under 50% off and 85% right in sign). RPBE met it. Trends between faces are barely tested. No measured case had a halogen, a precursor or a large ligand, or was on Mo or a silicide.", "In all 26 whole reactions that were checked against tabulated enthalpies (of metal halides, carbonyls and RuO₄), all four methods put the way from the gaseous precursor to the film too far uphill, by a mean 1.6 to 1.9 eV a molecule (47% to 57% of the mean size). Their spread doesn't show this error, and how it's shared among the steps is unknown.", "A random 162 steps were searched again on PET-MAD alone, about three times as hard and from another seed. In rev-vdW-DF2 its top was over 0.1 eV lower (about 14% of a typical barrier) in 24, and that much higher in 11. Only 10 of the lower ones were converged saddles that lead to the products, and those were at most 0.5 eV lower.", "As a test of the program alone, VASP made r²SCAN+rVV10 single points on the same structures for 1099 steps of smaller fragments without spin. Its barriers differed from our DFT code's by a mean 0.004 eV (0.6% of their mean size), and by at most 0.03."], "outcome": "The top is a saddle that was converged on DFT's forces, with a negative curvature along its mode. DFT relaxations from its two sides gave the structures before and after it. Those could stop at 0.05 eV/Å, so either may be a shelf and no true minimum.", "top_above_the_reactants_eV": {"rev-vdW-DF2": 0.82, "r²SCAN+rVV10": 0.89, "optB88-vdW": 0.9, "RPBE": 0.88, "range": "0.08 eV, 9% of their mean size (0.08 eV without RPBE)"}, "reaction_energy_eV": {"rev-vdW-DF2": 0.29, "r²SCAN+rVV10": 0.26, "optB88-vdW": 0.38, "RPBE": 0.35, "range": "0.12 eV, 38% of their mean size (0.12 eV without RPBE)", "signs": "agree"}, "rates": {"about": "By transition-state theory, at kT/h over the highest in free energy of the top and the two sides, with no tunnelling, diffusion or count of equivalent paths. Where two fragments meet, a constant is per site, and is to be multiplied by both coverages. The adsorbate's atoms vibrate harmonically on a rigid slab, with imaginary modes and those under 50 cm⁻¹ raised to that, which understates the entropy of what is loosely bound.", "°C": [200, 300, 400], "forward": {"rev-vdW-DF2_zero_point_change_to_the_top_eV": -0.16, "rev-vdW-DF2_prefactor_over_the_top_at_300_°C_per_s": "4.7e+12", "log10_rate_constant_per_s": {"rev-vdW-DF2": [5.6, 6.8, 7.8], "r²SCAN+rVV10": [4.9, 6.3, 7.3], "optB88-vdW": [4.8, 6.2, 7.2], "RPBE": [5.0, 6.4, 7.4], "range": [0.8, 0.6, 0.6], "range_without_RPBE": [0.8, 0.6, 0.6]}}, "backward": {"rev-vdW-DF2_zero_point_change_to_the_top_eV": -0.01, "rev-vdW-DF2_prefactor_over_the_top_at_300_°C_per_s": "5.9e+12", "log10_rate_constant_per_s": {"rev-vdW-DF2": [7.1, 8.1, 8.9], "r²SCAN+rVV10": [6.3, 7.4, 8.2], "optB88-vdW": [7.3, 8.3, 9.0], "RPBE": [7.3, 8.3, 9.0], "range": [1.0, 0.9, 0.8], "range_without_RPBE": [1.0, 0.9, 0.8]}}}, "in_rev-vdW-DF2": {"apart": {"Ni(Me-amd)*": "Ni to 3 Ni and 2 Si; N to 1 Ni (×2)", "Ni(CH3NC(CH3)NCH2)*": "Ni to 3 Ni and 2 Si; C to 1 Ni; N to 1 Ni (×2)", "H*": "H to 2 Ni"}, "along_the_path": {"before": {"eV_against_the_top_on_the_structures_mesh": -0.84, "parting_C2–H3_Å": 1.1, "bonded": "Ni to 3 Ni and 2 Si; N to 1 Ni (×2)"}, "top": {"eV_against_the_top_on_the_structures_mesh": 0.0, "parting_C2–H3_Å": 1.53, "bonded": "Ni to 3 Ni and 2 Si; N to 1 Ni (×2)"}, "after": {"eV_against_the_top_on_the_structures_mesh": -0.42, "parting_C2–H3_Å": 2.41, "bonded": "Ni to 3 Ni and 2 Si; H to 1 Ni; N to 1 Ni (×2)"}}, "at_the_top": {"bonds_to_the_slab_Å": {"Ni1–Si(s)": [2.24, 2.38], "Ni1–Ni(s)": [2.53, 2.54, 2.65], "N6–Ni(s)": [2.05], "N12–Ni(s)": [1.93]}, "own_bonds_Å": {"Ni1–C2": 2.04, "Ni1–H3": 1.59, "Ni1–N6": 1.99, "C2–N6": 1.43, "N6–C7": 1.4, "C7–C8": 1.51, "C7–N12": 1.3, "N12–C13": 1.47}, "bader_charge_e": -0.33, "bader_charges_e": {"Ni1": 0.11, "C2": 0.25, "N6": -1.06, "C7": 0.98, "C8": 0.02, "N12": -1.11, "C13": 0.32}, "work_function_eV": {"clean": 4.95, "with_it": 3.59}, "d_band_centre_of_the_bonded_atoms_when_clean_eV": -1.57, "largest_move_of_a_slab_atom_Å": 0.26, "wavenumbers_cm-1": "927i 55 91 98 121 137 147 158 197 207 234 247 303 357 372 439 500 537 558 640 808 945 971 998 1035 1072 1111 1124 1131 1165 1278 1348 1382 1416 1424 1432 1442 1450 1539 1615 2914 2945 2961 2974 2999 3030 3043 3053", "structure_Å": "Ni1 0.00 0.00 0.48; C2 1.00 -0.51 2.19; H3 0.09 -1.36 1.30; H4 1.77 -1.29 2.18; H5 0.41 -0.48 3.11; N6 1.41 0.75 1.66; C7 1.21 1.89 2.45; C8 1.66 1.80 3.88; H9 0.81 1.82 4.58; H10 2.31 2.66 4.13; H11 2.23 0.88 4.06; N12 0.72 2.99 1.94; C13 0.66 4.18 2.80; H14 0.22 3.95 3.78; H15 0.03 4.93 2.31; H16 1.67 4.61 2.94; Ni(s) -0.77 -0.52 -1.89; Ni(s) 0.92 1.31 -1.48; Si(s) -1.26 1.69 -0.63; Si(s) 1.51 -0.94 -0.89; Ni(s) -0.17 -2.48 -0.43; Ni(s) 2.76 0.76 0.12; Ni(s) 0.32 3.29 0.08"}}, "run_times": ["a search for a fragment's poses with the learned potential PET-MAD (88 atoms): 897 s on 16 vCPUs (AMD EPYC).", "a search for a step's saddles with the learned potential PET-MAD (88 atoms): 1,268 s on 16 vCPUs (Intel Xeon).", "rev-vdW-DF2 search for a saddle and its ends in our DFT code, with the learned potential PET-MAD choosing the steps (88 atoms): 1,080 s on 16 vCPUs (Intel Xeon).", "rev-vdW-DF2 relaxation of a slab in our DFT code (72 atoms): 23 s on 16 vCPUs (AMD EPYC).", "rev-vdW-DF2 single point on a slab in our DFT code, with a search for lower electronic states, 3 runs (72 to 88 atoms): 17 to 272 s each on 16 vCPUs (AMD EPYC).", "r²SCAN+rVV10 single point on a slab in our DFT code, with a search for lower electronic states, 2 runs (72 to 88 atoms): 100 to 233 s each on 16 vCPUs (AMD EPYC).", "optB88-vdW single point on a slab in our DFT code, with a search for lower electronic states, 2 runs (72 to 88 atoms): 37 to 47 s each on 16 vCPUs (AMD EPYC).", "RPBE single point on a slab in our DFT code, with a search for lower electronic states, 2 runs (72 to 88 atoms): 30 to 43 s each on 16 vCPUs (AMD EPYC).", "searches for saddles and their ends with a learned potential, and not DFT (88 atoms): 23 s on one shared H100.", "rev-vdW-DF2 force constants of an adsorbate by finite differences in our DFT code, 3 runs (88 atoms): 411 to 1,505 s each on 16 vCPUs (AMD EPYC, Intel Xeon)."]}